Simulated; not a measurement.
{"formula": "Hf5ZnSb3", "space_group": "P6_3/mcm", "property": "shifts of the vibrations at Γ with pressure", "method": {"name": "harmonic modes at Γ, from force constants by perturbation theory in r²SCAN, in cells with 2% less and more volume, with the shape and atoms relaxed", "program": "The DFT code, with our own scripts for the modes and their slopes", "known_error": "In our only test on a metal, Sb, the slope was nearly twice the measured one, while in 14 insulators without moments, half of 62 measured slopes, all under 10 cm⁻¹ per GPa, were met within 0.4."}, "notes": ["A Grüneisen parameter is −d ln ν/d ln V, and a slope is that times the frequency over the bulk modulus, both at zero pressure and 0 K.", "In our tests, two codes' Grüneisen parameters differed by up to 0.15 for lines above 170 cm⁻¹, and mostly by up to 0.4 for those from 90 to 150, and none under 90 was compared. For a line near 90 cm⁻¹ that pressure softens fast, they were −5.9 and −4.4.", "In our tests on 20 non-magnetic metals in r²SCAN, 1.5 times the k-points along each axis changed the highest line's Grüneisen parameter by 3% or less in 18, and by 10 and 14% in the other two.", "The k-points can move a metal's low modes far: in our tests a denser mesh raised one by half in one metal, and made a large imaginary one real in another.", "The values leave out spin–orbit coupling."], "caution": "Some of these results are doubtful; see the notes after them.", "structure": {"cell": {"a": 8.557, "c": 5.748}, "sites": [["Hf", "4d", "1/3", "2/3", 0], ["Hf", "6g", 0.2679, 0, 0.25], ["Zn", "2b", 0, 0, 0], ["Sb", "6g", 0.6137, 0, 0.25]], "relaxed_in": "r²SCAN", "starting_structure": "a calculated one from the Materials Project"}, "values": {"highest_mode_slope_cm-1_per_GPa": 2.4, "highest_mode_gruneisen_parameter": 1.46, "least_gruneisen_parameter_of_modes_from_50_cm-1": 1.0, "modes": [{"frequency_cm-1": 51, "symmetry": "B1u", "allowed_in": "neither Raman nor infrared", "gruneisen_parameter": 2.3, "slope_cm-1_per_GPa": 0.9, "kinetic_energy_and_motion": "Hf 65%, Sb 20%, Zn 15%"}, {"frequency_cm-1": 62, "symmetry": "E2u", "allowed_in": "neither Raman nor infrared", "gruneisen_parameter": 1.5, "slope_cm-1_per_GPa": 0.7, "kinetic_energy_and_motion": "Hf 61%, Sb 35%"}, {"frequency_cm-1": 69, "symmetry": "A2g", "allowed_in": "neither Raman nor infrared", "gruneisen_parameter": 3.1, "slope_cm-1_per_GPa": 1.6, "kinetic_energy_and_motion": "Hf 78%, Sb 22%"}, {"frequency_cm-1": 77, "symmetry": "E2g", "allowed_in": "Raman", "gruneisen_parameter": 2.3, "slope_cm-1_per_GPa": 1.4, "kinetic_energy_and_motion": "Hf 74%, Sb 26%"}, {"frequency_cm-1": 88, "symmetry": "E1u", "allowed_in": "infrared", "gruneisen_parameter": 1.9, "slope_cm-1_per_GPa": 1.3, "kinetic_energy_and_motion": "Hf 72%"}, {"frequency_cm-1": 89, "symmetry": "B2g", "allowed_in": "neither Raman nor infrared", "gruneisen_parameter": 1.6, "slope_cm-1_per_GPa": 1.1, "kinetic_energy_and_motion": "Hf 81%, Sb 19%"}, {"frequency_cm-1": 90, "symmetry": "E1g", "allowed_in": "Raman", "gruneisen_parameter": 1.0, "slope_cm-1_per_GPa": 0.7, "kinetic_energy_and_motion": "Hf 68%, Sb 32%"}, {"frequency_cm-1": 91, "symmetry": "B1g", "allowed_in": "neither Raman nor infrared", "gruneisen_parameter": 2.0, "slope_cm-1_per_GPa": 1.4, "kinetic_energy_and_motion": "Hf 100%"}, {"frequency_cm-1": 91, "symmetry": "B2u", "allowed_in": "neither Raman nor infrared", "gruneisen_parameter": 2.3, "slope_cm-1_per_GPa": 1.6, "kinetic_energy_and_motion": "Hf 80%, Sb 20%"}, {"frequency_cm-1": 96, "symmetry": "A2u", "allowed_in": "infrared", "gruneisen_parameter": 2.0, "slope_cm-1_per_GPa": 1.5, "kinetic_energy_and_motion": "Hf 94%"}, {"frequency_cm-1": 104, "symmetry": "E1u", "allowed_in": "infrared", "gruneisen_parameter": 2.2, "slope_cm-1_per_GPa": 1.8, "kinetic_energy_and_motion": "Hf 85%"}, {"frequency_cm-1": 110, "symmetry": "E2g", "allowed_in": "Raman", "gruneisen_parameter": 2.0, "slope_cm-1_per_GPa": 1.8, "kinetic_energy_and_motion": "Hf 90%"}, {"frequency_cm-1": 112, "symmetry": "A1g", "allowed_in": "Raman", "gruneisen_parameter": 1.6, "slope_cm-1_per_GPa": 1.4, "kinetic_energy_and_motion": "Hf 70%, Sb 30%"}, {"frequency_cm-1": 115, "symmetry": "E2u", "allowed_in": "neither Raman nor infrared", "gruneisen_parameter": 1.9, "slope_cm-1_per_GPa": 1.7, "kinetic_energy_and_motion": "Hf 96%"}, {"frequency_cm-1": 120, "symmetry": "E1g", "allowed_in": "Raman", "gruneisen_parameter": 1.8, "slope_cm-1_per_GPa": 1.6, "kinetic_energy_and_motion": "Hf 98%"}, {"frequency_cm-1": 130, "symmetry": "A2u", "allowed_in": "infrared", "gruneisen_parameter": 2.2, "slope_cm-1_per_GPa": 2.2, "kinetic_energy_and_motion": "Sb 71%, Hf 22%; stretches Hf–Sb"}, {"frequency_cm-1": 136, "symmetry": "E2g", "allowed_in": "Raman", "gruneisen_parameter": 1.8, "slope_cm-1_per_GPa": 1.9, "kinetic_energy_and_motion": "Hf 97%"}, {"frequency_cm-1": 142, "symmetry": "E2u", "allowed_in": "neither Raman nor infrared", "gruneisen_parameter": 2.0, "slope_cm-1_per_GPa": 2.2, "kinetic_energy_and_motion": "Sb 61%, Hf 34%; stretches Hf–Sb"}, {"frequency_cm-1": 152, "symmetry": "B1u", "allowed_in": "neither Raman nor infrared", "gruneisen_parameter": 1.8, "slope_cm-1_per_GPa": 2.1, "kinetic_energy_and_motion": "Sb 63%, Zn 31%"}, {"frequency_cm-1": 158, "symmetry": "B2g", "allowed_in": "neither Raman nor infrared", "gruneisen_parameter": 1.9, "slope_cm-1_per_GPa": 2.3, "kinetic_energy_and_motion": "Sb 81%, Hf 19%; stretches Hf–Sb"}, {"frequency_cm-1": 164, "symmetry": "A2g", "allowed_in": "neither Raman nor infrared", "gruneisen_parameter": 1.7, "slope_cm-1_per_GPa": 2.1, "kinetic_energy_and_motion": "Sb 58%, Hf 42%; stretches Hf–Sb"}, {"frequency_cm-1": 164, "symmetry": "E1g", "allowed_in": "Raman", "gruneisen_parameter": 2.0, "slope_cm-1_per_GPa": 2.5, "kinetic_energy_and_motion": "Sb 66%, Hf 34%; stretches Hf–Sb"}, {"frequency_cm-1": 165, "symmetry": "E2g", "allowed_in": "Raman", "gruneisen_parameter": 1.9, "slope_cm-1_per_GPa": 2.4, "kinetic_energy_and_motion": "Sb 89%; stretches Hf–Sb"}, {"frequency_cm-1": 166, "symmetry": "E1u", "allowed_in": "infrared", "gruneisen_parameter": 1.9, "slope_cm-1_per_GPa": 2.5, "kinetic_energy_and_motion": "Sb 73%, Hf 27%; stretches Hf–Sb"}, {"frequency_cm-1": 172, "symmetry": "B2u", "allowed_in": "neither Raman nor infrared", "gruneisen_parameter": 2.1, "slope_cm-1_per_GPa": 2.8, "kinetic_energy_and_motion": "Sb 80%, Hf 20%; stretches Hf–Sb"}, {"frequency_cm-1": 181, "symmetry": "A1g", "allowed_in": "Raman", "gruneisen_parameter": 1.78, "slope_cm-1_per_GPa": 2.5, "kinetic_energy_and_motion": "Sb 70%, Hf 30%; stretches Hf–Sb"}, {"frequency_cm-1": 182, "symmetry": "E1u", "allowed_in": "infrared", "gruneisen_parameter": 1.82, "slope_cm-1_per_GPa": 2.6, "kinetic_energy_and_motion": "Sb 72%, Hf 27%; stretches Hf–Sb"}, {"frequency_cm-1": 182, "symmetry": "E2g", "allowed_in": "Raman", "gruneisen_parameter": 1.84, "slope_cm-1_per_GPa": 2.6, "kinetic_energy_and_motion": "Sb 71%, Hf 29%; stretches Hf–Sb"}, {"frequency_cm-1": 182, "symmetry": "A2u", "allowed_in": "infrared", "gruneisen_parameter": 1.34, "slope_cm-1_per_GPa": 1.9, "kinetic_energy_and_motion": "Zn 82%, Hf 16%"}, {"frequency_cm-1": 198, "symmetry": "E2u", "allowed_in": "neither Raman nor infrared", "gruneisen_parameter": 1.49, "slope_cm-1_per_GPa": 2.3, "kinetic_energy_and_motion": "Zn 90%"}, {"frequency_cm-1": 200, "symmetry": "B1u", "allowed_in": "neither Raman nor infrared", "gruneisen_parameter": 1.56, "slope_cm-1_per_GPa": 2.4, "kinetic_energy_and_motion": "Hf 88%"}, {"frequency_cm-1": 207, "symmetry": "B1u", "allowed_in": "neither Raman nor infrared", "gruneisen_parameter": 1.75, "slope_cm-1_per_GPa": 2.8, "kinetic_energy_and_motion": "Zn 42%, Hf 41%, Sb 17%"}, {"frequency_cm-1": 210, "symmetry": "A2g", "allowed_in": "neither Raman nor infrared", "gruneisen_parameter": 1.68, "slope_cm-1_per_GPa": 2.8, "kinetic_energy_and_motion": "Hf 79%, Sb 21%; stretches Hf–Sb"}, {"frequency_cm-1": 214, "symmetry": "E1u", "allowed_in": "infrared", "gruneisen_parameter": 1.46, "slope_cm-1_per_GPa": 2.4, "kinetic_energy_and_motion": "Zn 78%, Hf 21%"}], "bulk_modulus_GPa": 129, "percent_change_of_axes_for_1_percent_of_volume": {"a": 0.34, "c": 0.31}}, "ground_state": {"method": "r²SCAN", "program": "dft", "energy_above_hull_meV_per_atom": 0, "magnetic_order": "none"}, "notes_on_the_results": {"notes": ["If it's really a metal, free electrons largely hide the infrared lines.", "A separate calculation of its harmonic spectrum, by frozen waves, found no imaginary mode at its own wavevectors."]}, "run_times": {"this_property": ["r²SCAN relaxation in a fixed cell, 5 runs (18 atoms, 324 k-points): from 16 s (2 steps) to 26 s (3 steps) on 16 vCPUs (AMD EPYC), summing to 1.8 min.", "r²SCAN DFPT Γ-point phonons with their ground state, 3 runs (18 atoms, 324 k-points): 88 to 99 min each on 16 vCPUs (AMD EPYC), summing to 4.6 h.", "Together these used 74 vCPU-hours."]}}